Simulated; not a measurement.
{"formula": "Ca2H3Br", "space_group": "P-3m1", "property": "large polarons", "method": {"name": "r²SCAN, by Fröhlich's model and Feynman's solution of it, from the band masses, the Born charges and the vibrations at Γ", "program": "dft", "known_error": "In our tests on six simple semiconductors and halides, the electrons' coupling lay within 20% of the value that follows from measurements in five (listed by Devreese, arXiv:cond-mat/0004497) and was half of it in CuCl (whose measured phonon we took from memory), and holes, edges of d or f bands and compounds of Pb, Bi or Po weren't tested."}, "notes": ["Spin–orbit coupling is left out. Where an edge is made of the levels of Br, other than s levels, it can change that carrier's mass severalfold, and the other values change with the mass.", "Masses are in electron masses, at the polar phonons' energy from each band edge, and α is the Fröhlich coupling. The model leaves out short-range forces, which can trap a carrier whatever its α.", "Here k is in the reciprocal vectors of the cell that is given.", "The remaining notes are on the crystal's structure and ground state.", "The gap in r²SCAN is typically 20 to 30% too narrow, by our tests."], "values": {"electron_frohlich_coupling": 1.81, "electron_polaron_binding_meV": 148, "electron_polaron_mass_m_e": 1.0, "hole_frohlich_coupling": 1.25, "hole_polaron_binding_meV": 98, "hole_polaron_mass_m_e": 0.37, "mean_longitudinal_polar_phonon_meV": 79}, "structure": {"cell": {"a": 3.894, "c": 6.855}, "sites": [["Ca", "2d", "1/3", "2/3", 0.185], ["H", "1a", 0, 0, 0], ["H", "2d", "1/3", "2/3", 0.8512], ["Br", "1b", 0, 0, 0.5]], "relaxed_in": "r²SCAN", "starting_structure": "a calculated one from the Materials Project"}, "ground_state": {"method": "r²SCAN", "program": "dft", "energy_above_hull_meV_per_atom": 14, "magnetic_order": "none"}, "notes_on_the_results": {"notes": ["ε∞ is 4.38 and ε₀ is 13.4, and 1/ε∞ − 1/ε₀, as a mean over directions, is 0.153. The longitudinal polar modes that screen most lie between 20 and 142 meV. One mean stands for them only roughly.", "Electrons, at a point near k = (0.17, 0.17, 0.5): the conductivity mass is 0.71, and α uses ⟨√m⟩² = 0.72. Summed over the polar modes, α is 1.81, and with a mean phonon of 80 meV the length √(ħ/2mω) is 8.1 Å. The polaron is bound by 148 meV, and its mass is 1.0. Another valley at L, 0.08 eV further from the gap, is left out.", "Holes, at A: the conductivity mass is 0.28, and α uses ⟨√m⟩² = 0.33. Summed over the polar modes, α is 1.25, and with a mean phonon of 77 meV the length √(ħ/2mω) is 12.2 Å. The polaron is bound by 97.8 meV, and its mass is 0.37. With the band's anisotropy, the coupling is taken to add to the polaron's mass as α = 1.52 would in a round band. By direction and band, the masses run from about 0.19 to 1.7 or more, so one mass stands for them only roughly."]}, "run_times": {"this_property": ["r²SCAN DFPT Γ-point phonons, permittivity and Born charges with their ground state (6 atoms, 196 k-points, further k-points of its own for the field's response): 8 s on 16 vCPUs (Intel Xeon).", "r²SCAN single point with band energies, 6 runs (6 atoms, 144 k-points): from 3 s (bands at 1 k-point) to 8 s (bands at 6 k-points) on 4 vCPUs (Intel Xeon), summing to 38 s.", "Together these used 4.7 vCPU-minutes."]}}